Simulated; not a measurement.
{"material": "amorphous SiO₂/largely crystalline HfO₂ with an oxide layer of 75% Ge and 25% B", "family": "dipole layers between amorphous silica and largely crystalline hafnia", "design": {"dopant": "Ge", "codopant": "B", "share": 25}, "added_cations_1e14_per_cm2": {"B": 1.81, "Ge": 5.44}, "method": "Learned potentials made this structure. NEP89 quenched the two films, and PET-MAD relaxed them, and then, with every mass set to 25 u, melted the middle of the stack at 5000 K, held it at 3200 K for 4.5 ps, cooled it to 1400 K in 9 ps and then to 100 K, and relaxed it. r²SCAN at 500 eV (PAW, Γ point, dipole correction) then relaxed it for up to 12 steps, towards 0.12 eV/Å. Atoms tagged 0 stayed where the potentials put them, and those tagged 2 moved as one body. The undoped stacks' and crystalline oxides' values were calculated beforehand in the DFT code, with the same PAW files. A threshold shift is the vacuum step of a blank, which is the same stack with a layer of HfO₂, less this stack's.", "check_against_measurements": "This method missed its check: for six elements, differences between mean shifts were 0.32 V off, where 0.25 was allowed and predicting no change gives 0.44. That supports a large change's direction, and not its size. The other quantities are unchecked. No measured shift was compared for B. No measured shift was compared for Ge.", "limits": "There is no silicon channel, gate metal or fixed charge, and the layer was put at the interface by hand. The potentials have no explicit long-range electrostatics. PET-MAD's energies favour large dipoles more than r²SCAN's do, so it probably exaggerates differences between layers. The slab's free faces can set its gap. The melt's height is fixed by an assumed volume for each oxide, which the added thickness mostly repeats.", "note": "This is one small glass. Its step scatters from glass to glass by 0.6 to 1.2 V, depending on the layer, so only the mean of many is a prediction. A state's shares are as the DFT code divides it among the atoms, and another division would give other shares.", "zero_of_the_shifts": "The blank only adds HfO₂ to HfO₂, which should shift nothing, yet its vacuum step lies 0.26 ± 0.05 V from that of the stack with no layer, for an unknown cause. So the zero of these shifts is unsure by about that much, and those from the blank were mostly more negative than the measured ones. This layer's mean shift is negative from the blank and positive from the stack with no layer, so the calculation doesn't show which way it moves a threshold.", "threshold_shift_of_all_cells_V": {"mean": -0.161, "standard_error": 0.087, "cells": 124, "mean_from_the_stack_with_no_layer": 0.099}, "r2SCAN": {"vacuum_step_hafnia_less_silica_eV": -1.711, "slab_gap_eV": 4.086, "highest_filled_state_shares": {"O": 0.95, "Si": 0.0, "Hf": 0.04, "Ge": 0.01, "B": 0.0}, "lowest_empty_state_shares": {"O": 0.58, "Si": 0.02, "Hf": 0.13, "Ge": 0.27, "B": 0.0}, "threshold_shift_V": 0.249, "largest_force_left_eV_per_angstrom": 0.075, "dopants": {"B": {"effective_coordination_number": 2.98, "oxygen_bond_angstrom": 1.37, "share_of_its_oxygens_on_Si": 0.5, "share_of_its_oxygens_on_Hf": 0.17}, "Ge": {"effective_coordination_number": 3.94, "oxygen_bond_angstrom": 1.749, "share_of_its_oxygens_on_Si": 0.27, "share_of_its_oxygens_on_Hf": 0.59}}, "Si_O_Si_bridges": 42, "oxygens_on_one_Si": 12, "O_O_bonds": 0}, "structure_from_the_learned_potentials": {"cell_angstrom": [10.5, 10.5, 29.0], "elements": "O Si O O O O O O O O O O O Si Si Si O O Si Si O O O O Si Si O Si Si O Si O Si O O O O Si O Si Si O O O Si O O O O O Si O O O O O O O Si O Si O Si O O Si Si Si Si O O O Hf O O Hf Hf O O O O O O O O O O O O Hf O O O Hf O Hf O O O O O O Hf O Hf O O Hf Hf Hf O O Hf O O O Hf Hf O O O O Hf O Hf Hf O Hf O Hf O Hf O O Hf Hf O O O Hf O O O Hf Ge O O O O O O Ge O B Ge B Ge O O O Ge O Ge O O O O", "tags": "01100111000100001100110111110001100100111000001010010110000111100011001111121122222111212221111211212221112211212222112211212122112221122211121211111111111111111111111", "positions_angstrom": [[9.02, 7.674, 6.091], [7.304, 9.463, 14.622], [3.072, 7.059, 10.756], [6.569, 7.898, 8.7], [5.704, 0.952, 7.742], [2.208, 8.857, 13.326], [6.615, 8.472, 15.723], [2.674, 1.574, 9.882], [7.184, 9.766, 6.153], [5.627, 4.313, 5.525], [6.888, 3.154, 7.409], [10.13, 1.462, 10.758], [9.786, 10.264, 6.05], [10.114, 6.482, 6.429], [3.222, 9.884, 6.371], [6.782, 3.162, 5.781], [7.307, 6.228, 13.194], [8.581, 6.423, 15.417], [4.653, 4.762, 6.79], [9.652, 3.538, 6.065], [5.572, 6.482, 10.396], [9.787, 6.871, 12.801], [3.261, 10.345, 7.923], [5.797, 2.688, 9.759], [6.069, 5.224, 12.946], [1.996, 7.784, 9.796], [2.008, 9.424, 9.797], [8.568, 6.992, 13.904], [9.175, 4.836, 8.687], [6.327, 1.685, 5.29], [5.993, 0.391, 6.218], [7.102, 9.998, 10.394], [3.55, 9.688, 12.961], [0.166, 2.249, 5.924], [3.303, 5.57, 6.366], [9.565, 3.241, 12.691], [5.41, 5.811, 7.756], [2.508, 6.942, 6.783], [4.482, 8.737, 11.978], [5.59, 2.833, 11.338], [7.717, 8.805, 9.426], [2.224, 7.022, 8.375], [3.272, 8.268, 6.29], [9.987, 6.098, 8.021], [8.67, 9.215, 6.581], [1.891, 0.118, 5.749], [6.586, 9.772, 13.182], [4.352, 3.371, 7.627], [6.152, 1.469, 11.964], [10.084, 5.055, 5.618], [0.534, 0.724, 6.453], [9.826, 4.124, 10.112], [1.067, 7.062, 6.071], [3.014, 0.6, 12.291], [6.356, 4.195, 11.72], [8.748, 9.251, 8.203], [8.274, 3.358, 5.209], [9.363, 3.619, 7.648], [5.638, 2.512, 8.215], [4.019, 2.954, 11.696], [7.07, 0.147, 11.916], [4.748, 6.154, 12.73], [10.343, 3.023, 11.241], [4.597, 10.316, 5.65], [0.81, 0.624, 8.082], [6.348, 6.304, 8.956], [2.748, 1.987, 11.46], [4.5, 7.155, 11.458], [2.168, 0.381, 8.972], [7.698, 5.417, 8.951], [7.742, 0.294, 15.42], [0.594, 7.256, 10.387], [4.037, 6.495, 17.172], [0.72, 8.798, 15.161], [6.213, 5.527, 16.354], [1.952, 0.837, 23.358], [1.953, 9.793, 19.605], [3.14, 5.211, 15.966], [3.701, 7.236, 23.79], [3.7, 10.043, 23.73], [7.199, 10.045, 23.738], [7.202, 1.986, 23.789], [3.701, 4.794, 23.736], [7.42, 0.668, 18.54], [5.265, 4.351, 18.502], [3.992, 6.178, 20.049], [8.941, 4.84, 21.782], [4.359, 10.04, 14.34], [8.95, 7.562, 21.974], [8.95, 0.84, 23.36], [5.45, 10.088, 21.777], [5.077, 1.412, 19.49], [0.153, 6.002, 19.536], [5.482, 10.024, 19.335], [1.321, 9.146, 17.795], [1.951, 6.088, 23.363], [0.138, 8.975, 20.075], [7.181, 3.808, 20.207], [8.94, 10.089, 21.776], [8.431, 7.815, 10.498], [7.199, 4.796, 23.744], [5.45, 4.84, 21.781], [5.452, 0.839, 23.362], [3.641, 8.043, 16.104], [5.87, 5.686, 19.74], [3.751, 9.108, 20.035], [3.701, 1.984, 23.788], [0.202, 3.425, 22.262], [9.084, 4.508, 19.531], [2.233, 5.389, 19.751], [1.949, 4.836, 21.78], [7.877, 5.912, 18.776], [3.703, 8.674, 22.259], [1.952, 2.31, 21.971], [5.451, 7.561, 21.977], [1.948, 10.085, 21.775], [0.762, 10.42, 16.245], [7.411, 7.086, 16.968], [0.199, 10.044, 23.728], [0.202, 7.236, 23.788], [2.616, 0.395, 16.148], [9.809, 0.395, 17.692], [0.202, 8.673, 22.258], [6.442, 2.6, 16.638], [7.201, 3.43, 22.265], [8.825, 9.779, 19.258], [7.202, 7.238, 23.791], [3.702, 3.425, 22.262], [0.282, 3.31, 20.152], [8.46, 1.589, 16.712], [0.203, 1.985, 23.787], [8.95, 6.09, 23.366], [5.453, 2.312, 21.976], [8.964, 8.269, 17.91], [0.355, 7.308, 18.012], [5.452, 6.089, 23.366], [8.951, 2.313, 21.974], [0.2, 4.794, 23.733], [7.16, 8.972, 20.053], [6.341, 2.66, 18.711], [3.239, 3.486, 20.193], [1.951, 7.559, 21.973], [0.365, 6.015, 16.609], [7.201, 8.679, 22.262], [3.976, 9.763, 16.028], [8.564, 8.608, 14.052], [1.436, 2.941, 11.682], [2.361, 6.831, 18.268], [8.588, 0.572, 12.277], [0.867, 4.061, 14.651], [4.938, 10.047, 17.439], [9.909, 7.949, 11.413], [10.309, 9.674, 11.451], [9.682, 0.383, 11.487], [9.952, 3.12, 14.39], [1.536, 8.121, 14.27], [1.522, 5.489, 15.409], [8.566, 3.114, 18.182], [1.86, 4.075, 18.21], [5.866, 4.111, 14.134], [6.712, 4.029, 15.627], [8.431, 3.399, 15.333], [1.843, 2.776, 19.358], [5.697, 7.209, 18.236], [1.85, 1.117, 19.007], [1.659, 6.773, 14.226], [10.222, 1.616, 15.356]]}, "structure_after_r2SCAN": {"cell_angstrom": [10.5, 10.5, 29.0], "elements": "O Si O O O O O O O O O O O Si Si Si O O Si Si O O O O Si Si O Si Si O Si O Si O O O O Si O Si Si O O O Si O O O O O Si O O O O O O O Si O Si O Si O O Si Si Si Si O O O Hf O O Hf Hf O O O O O O O O O O O O Hf O O O Hf O Hf O O O O O O Hf O Hf O O Hf Hf Hf O O Hf O O O Hf Hf O O O O Hf O Hf Hf O Hf O Hf O Hf O O Hf Hf O O O Hf O O O Hf Ge O O O O O O Ge O B Ge B Ge O O O Ge O Ge O O O O", "tags": "01100111000100001100110111110001100100111000001010010110000111100011001111121122222111212221111211212221112211212222112211212122112221122211121211111111111111111111111", "positions_angstrom": [[9.02, 7.674, 6.091], [7.299, 9.638, 14.451], [2.996, 7.06, 10.787], [6.569, 7.898, 8.7], [5.704, 0.952, 7.742], [2.123, 9.156, 13.42], [6.594, 8.686, 15.562], [2.717, 1.626, 9.792], [7.184, 9.766, 6.153], [5.627, 4.313, 5.525], [6.888, 3.154, 7.409], [10.222, 1.497, 10.663], [9.786, 10.264, 6.05], [10.114, 6.482, 6.429], [3.222, 9.884, 6.371], [6.782, 3.162, 5.781], [7.38, 6.32, 13.207], [8.691, 6.696, 15.426], [4.653, 4.762, 6.79], [9.652, 3.538, 6.065], [5.512, 6.542, 10.362], [9.839, 6.996, 12.789], [3.261, 10.345, 7.923], [5.847, 2.721, 9.743], [6.121, 5.362, 12.854], [1.969, 7.798, 9.779], [2.021, 9.439, 9.81], [8.624, 7.159, 13.879], [9.175, 4.836, 8.687], [6.327, 1.685, 5.29], [5.993, 0.391, 6.218], [7.017, 10.106, 10.256], [3.504, 9.845, 12.871], [0.166, 2.249, 5.924], [3.303, 5.57, 6.366], [9.547, 3.267, 12.536], [5.41, 5.811, 7.756], [2.508, 6.942, 6.783], [4.363, 8.826, 11.902], [5.617, 2.952, 11.303], [7.678, 8.857, 9.398], [2.224, 7.022, 8.375], [3.272, 8.268, 6.29], [9.987, 6.098, 8.021], [8.67, 9.215, 6.581], [1.891, 0.118, 5.749], [6.591, 9.806, 12.989], [4.352, 3.371, 7.627], [6.164, 1.594, 11.96], [10.084, 5.055, 5.618], [0.534, 0.724, 6.453], [9.845, 4.177, 10.068], [1.067, 7.062, 6.071], [2.967, 0.734, 12.189], [6.38, 4.342, 11.609], [8.748, 9.251, 8.203], [8.274, 3.358, 5.209], [9.363, 3.619, 7.648], [5.638, 2.512, 8.215], [4.036, 3.081, 11.608], [7.045, 0.255, 11.772], [4.807, 6.308, 12.721], [10.382, 3.065, 11.136], [4.597, 10.316, 5.65], [0.81, 0.624, 8.082], [6.348, 6.304, 8.956], [2.773, 2.112, 11.346], [4.45, 7.232, 11.423], [2.168, 0.381, 8.972], [7.698, 5.417, 8.951], [7.727, 0.508, 15.188], [0.524, 7.319, 10.309], [4.101, 6.573, 16.777], [0.733, 8.558, 15.214], [6.304, 5.734, 16.118], [1.914, 1.138, 23.078], [1.899, 10.008, 19.337], [3.354, 5.236, 15.522], [3.663, 7.537, 23.51], [3.662, 10.344, 23.451], [7.161, 10.346, 23.459], [7.164, 2.288, 23.509], [3.663, 5.095, 23.456], [7.441, 0.928, 18.287], [5.202, 4.603, 18.204], [3.862, 6.433, 19.793], [8.903, 5.141, 21.502], [4.403, 10.272, 14.165], [8.912, 7.863, 21.695], [8.912, 1.141, 23.081], [5.412, 10.389, 21.497], [5.049, 1.668, 19.224], [0.091, 6.242, 18.954], [5.454, 10.281, 19.119], [1.296, 9.274, 17.574], [1.913, 6.389, 23.083], [0.088, 9.314, 19.88], [7.124, 4.057, 19.934], [8.902, 10.39, 21.497], [8.372, 7.949, 10.558], [7.161, 5.097, 23.464], [5.412, 5.141, 21.502], [5.414, 1.14, 23.082], [3.684, 8.178, 15.78], [5.747, 5.93, 19.489], [3.719, 9.373, 19.785], [3.663, 2.285, 23.509], [0.164, 3.726, 21.983], [9.045, 4.796, 19.253], [2.14, 5.611, 19.385], [1.911, 5.137, 21.5], [7.769, 6.212, 18.641], [3.665, 8.975, 21.98], [1.914, 2.61, 21.691], [5.413, 7.862, 21.697], [1.91, 10.386, 21.496], [0.72, 10.46, 15.986], [7.38, 7.349, 16.868], [0.161, 10.345, 23.448], [0.164, 7.537, 23.509], [2.546, 0.458, 15.916], [9.831, 0.552, 17.426], [0.164, 8.974, 21.979], [6.475, 2.791, 16.409], [7.163, 3.731, 21.986], [8.844, 9.957, 18.98], [7.164, 7.539, 23.511], [3.664, 3.726, 21.982], [0.299, 3.647, 19.86], [8.47, 1.781, 16.508], [0.165, 2.286, 23.508], [8.912, 6.391, 23.086], [5.415, 2.613, 21.697], [9.017, 8.451, 17.632], [0.405, 7.383, 17.269], [5.414, 6.39, 23.087], [8.913, 2.614, 21.695], [0.162, 5.095, 23.454], [7.136, 9.208, 19.763], [6.305, 2.914, 18.454], [3.205, 3.746, 19.918], [1.913, 7.86, 21.693], [0.524, 5.863, 16.097], [7.163, 8.98, 21.983], [3.979, 9.905, 15.818], [8.602, 8.787, 13.954], [1.469, 3.065, 11.537], [2.363, 6.896, 17.769], [8.572, 0.663, 12.086], [1.07, 4.015, 14.204], [4.897, 10.256, 17.228], [9.902, 8.045, 11.378], [10.356, 9.746, 11.451], [9.714, 0.445, 11.388], [10.036, 3.22, 14.201], [1.597, 8.138, 14.183], [1.74, 5.446, 14.946], [8.56, 3.404, 17.918], [1.903, 4.231, 17.865], [5.899, 4.207, 13.989], [6.81, 4.217, 15.435], [8.537, 3.61, 15.149], [1.844, 2.997, 19.068], [5.591, 7.412, 17.971], [1.78, 1.332, 18.772], [1.867, 6.852, 13.875], [10.245, 1.716, 15.144]]}, "run_times": ["melt and quench of 2 cells with the learned potential PET-MAD, 64 runs (167 atoms): 2,628 to 5,734 s each on 4 vCPUs (AMD EPYC, Intel Xeon).", "r²SCAN relaxation, 127 runs (167 atoms): 89 to 947 s each on 16 vCPUs (AMD EPYC, Intel Xeon).", "HSE06 single point, 4 runs (167 atoms): 550 to 1,149 s each on 16 vCPUs (AMD EPYC, Intel Xeon)."]}